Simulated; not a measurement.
{"material": "amorphous Al₇₀Si₁₉B₁₁ oxynitride with 36% N", "family": "silicate glasses and oxynitrides", "design": {"base": "Al", "second": "B", "second_percent": 11, "third": "Si", "third_percent": 19, "fourth": null, "fourth_percent": 0, "nitrogen": 36}, "nominal_atomic_percent": {"Al": 29.77, "B": 4.68, "N": 20.69, "O": 36.79, "Si": 8.08}, "method": "One cell of this glass, which learned potentials quenched from the melt and DFT then relaxed. One cell's values scatter about the glass's. Springs kept the hot anions from pairing. So fast a quench leaves more disorder than a real glass has, and the composition may really crystallise or unmix. VASP then calculated the cells in r²SCAN+rVV10 at one k-point, without spin. A cell counts as relaxed if no force is over 0.15 eV/Å. A learned potential proposes how the ions follow a strain or a field, and directions in which it slides are pinned. That can leave one cell's modulus a fifth too high. The moduli are Voigt's averages, an upper bound. Neighbours are counted within 1.32 times the cation's usual distance to its three nearest anions, and their means are over the cations. The mean bond length averages each kind of bond's median. The formation energy is from the elements' crystals and molecules, whose runs had their own cutoff and k-meshes, with no correction. The electrons' responses are plain r²SCAN's. The spectrum is of independent electrons on a finer mesh, with the empty bands raised by HSE06's shift. Tauc's line is fitted where α is 30,000 to 200,000 per cm, and no gap is given where it ends well below the cells' lowest transitions. The index is at 633 nm, from ε∞ in a finite field, with that spectrum's dispersion.", "check_against_measurements": {"summary": "Against measurements on dense films and bulk glasses of oxides and oxynitrides, this method's mean error, and its root-mean-square error in a change, were: density 1% low and 5% (45 cases); Young's modulus 18% low and 21% (29 cases); index 1% high and 3% (34 cases); dielectric constant κ 3% low and 37% (76 cases); Tauc gap 13% low and 23% (31 cases, and 1 with no value). Over amorphous materials of all sorts, they were 1% high and 2% for 50 bond lengths, and 1% high and 13% for 53 coordination numbers. No formation energy or thermal conductivity was compared.", "properties": {"density": {"bar": "met", "least_change_taken_as_resolved": "12%"}, "Young's modulus": {"bar": "missed, with an error in a change of 21% (23% among films), against a bar of 11% and 64% for predicting no change", "least_change_taken_as_resolved": "26%"}, "refractive index": {"bar": "missed, with an error in a change of 4.1% among films, against a bar of 3.5% and 19% for predicting no change", "least_change_taken_as_resolved": "7%"}, "dielectric constant κ": {"bar": "missed, with an error in a change of 37% (45% among films), against a bar of 15% and 90% for predicting no change", "least_change_taken_as_resolved": "57%"}, "Tauc gap": {"bar": "missed, with an error in a change of 23%, against a bar of 9% and 39% for predicting no change", "least_change_taken_as_resolved": "26%"}, "mean bond length": {"bar": "missed, with an error in a change of 2.7% among films, against a bar of 2% and 22% for predicting no change", "least_change_taken_as_resolved": "4%"}, "mean coordination number": {"bar": "missed, with an error in a change of 13% (15% among films), against a bar of 10% and 69% for predicting no change", "least_change_taken_as_resolved": "17%"}}}, "caution": "Some of these results are doubtful; see the notes after them.", "atoms_in_the_cell": {"Al": 30, "B": 5, "N": 21, "O": 37, "Si": 8}, "density_g_per_cm3": 2.971, "youngs_modulus_gpa": 178.131, "mean_coordination": 4.186, "mean_bond_length_angstrom": 1.778, "formation_energy_ev_per_atom": -2.368, "bulk_modulus_gpa": 143.479, "shear_modulus_gpa": 68.879, "failures": [], "structure_from_the_learned_potential": {"cubic_cell_side_angstrom": 10.351, "positions_angstrom": {"Al": [[2.677, 8.75, 10.107], [6.237, 7.046, 2.065], [9.299, 0.882, 8.658], [10.066, 8.312, 4.834], [9.329, 7.413, 1.706], [7.898, 0.064, 1.192], [7.011, 2.469, 10.24], [6.744, 3.827, 5.258], [5.997, 4.775, 0.522], [9.69, 3.426, 3.406], [2.26, 1.297, 9.144], [2.513, 6.746, 7.911], [2.096, 3.855, 4.305], [3.05, 5.315, 10.122], [3.463, 1.086, 6.73], [4.267, 1.832, 4.222], [7.348, 4.596, 8.038], [5.426, 7.194, 9.328], [9.931, 6.072, 6.495], [5.158, 0.082, 9.535], [5.187, 8.857, 7.02], [3.797, 4.874, 2.782], [1.073, 9.315, 7.249], [4.288, 2.267, 1.685], [6.403, 1.587, 7.47], [0.795, 4.838, 1.711], [3.136, 6.653, 5.511], [10.063, 1.72, 0.896], [8.141, 9.404, 6.405], [7.984, 5.8, 4.054]], "B": [[0.327, 6.258, 9.786], [4.709, 5.099, 8.122], [9.735, 8.195, 8.227], [10.038, 9.126, 0.009], [4.302, 2.776, 9.301]], "N": [[6.519, 5.661, 5.141], [9.865, 2.098, 4.648], [6.918, 3.224, 6.93], [1.026, 9.023, 0.59], [7.788, 1.181, 2.801], [8.836, 8.886, 0.796], [9.707, 8.358, 6.787], [6.735, 8.263, 6.324], [9.878, 9.432, 8.916], [10.302, 6.138, 0.784], [3.296, 2.488, 8.184], [7.954, 3.973, 3.577], [6.067, 3.017, 1.454], [8.454, 1.376, 10.297], [5.624, 1.856, 9.171], [3.389, 3.063, 3.108], [10.196, 0.525, 2.356], [3.579, 5.115, 7.217], [1.687, 3.196, 5.943], [4.572, 4.384, 9.487], [5.862, 5.961, 7.965]], "O": [[3.368, 7.983, 4.362], [5.886, 8.587, 2.759], [7.355, 4.174, 9.765], [6.07, 10.205, 0.746], [3.509, 2.377, 0.153], [1.514, 5.647, 9.247], [3.148, 5.331, 4.34], [7.909, 6.732, 2.565], [3.848, 7.693, 6.853], [3.396, 10.326, 9.587], [10.001, 1.891, 7.422], [8.925, 9.797, 4.736], [3.637, 6.946, 9.608], [1.927, 8.317, 8.451], [1.285, 9.186, 5.371], [0.694, 4.604, 3.494], [0.705, 1.468, 9.854], [3.428, 0.364, 5.013], [4.122, 2.618, 5.868], [5.068, 0.314, 7.016], [5.931, 2.569, 4.193], [9.379, 6.621, 4.831], [9.739, 4.319, 6.329], [4.578, 0.717, 2.609], [1.991, 0.435, 7.453], [8.185, 6.005, 7.248], [10.195, 3.306, 1.639], [2.571, 5.081, 1.437], [7.792, 0.428, 7.487], [5.254, 5.541, 2.147], [2.194, 9.81, 2.949], [9.967, 6.91, 8.753], [0.083, 8.207, 3.034], [1.463, 6.506, 6.402], [5.518, 8.843, 8.809], [3.912, 8.745, 1.108], [6.336, 6.618, 0.326]], "Si": [[10.349, 2.819, 6.171], [2.63, 9.383, 4.423], [0.799, 9.5, 2.193], [9.203, 0.805, 3.746], [4.998, 9.607, 1.905], [6.765, 6.594, 6.525], [3.056, 3.529, 6.868], [6.989, 2.675, 2.893]]}}, "structure_relaxed_by_dft": {"cubic_cell_side_angstrom": 10.333, "positions_angstrom": {"Al": [[2.684, 8.722, 10.085], [6.216, 7.029, 2.082], [9.288, 0.883, 8.647], [10.056, 8.288, 4.823], [9.309, 7.397, 1.708], [7.872, 0.053, 1.174], [7.006, 2.471, 10.216], [6.713, 3.82, 5.248], [5.987, 4.774, 0.523], [9.664, 3.424, 3.407], [2.277, 1.305, 9.158], [2.508, 6.74, 7.898], [2.086, 3.835, 4.294], [3.046, 5.305, 10.104], [3.452, 1.094, 6.728], [4.253, 1.823, 4.222], [7.342, 4.616, 8.032], [5.43, 7.201, 9.317], [9.916, 6.078, 6.484], [5.153, 0.082, 9.52], [5.172, 8.861, 6.992], [3.781, 4.863, 2.784], [1.056, 9.313, 7.259], [4.275, 2.254, 1.686], [6.4, 1.593, 7.452], [0.789, 4.822, 1.704], [3.131, 6.638, 5.506], [10.049, 1.717, 0.9], [8.125, 9.386, 6.383], [7.968, 5.787, 4.048]], "B": [[0.315, 6.238, 9.768], [4.705, 5.097, 8.106], [9.704, 8.182, 8.212], [10.038, 9.112, 10.333], [4.302, 2.777, 9.284]], "N": [[6.484, 5.655, 5.116], [9.835, 2.093, 4.647], [6.896, 3.242, 6.932], [1.037, 8.985, 0.589], [7.784, 1.171, 2.78], [8.833, 8.877, 0.787], [9.686, 8.339, 6.768], [6.712, 8.261, 6.288], [9.878, 9.424, 8.893], [10.266, 6.115, 0.779], [3.295, 2.49, 8.169], [7.927, 3.959, 3.579], [6.054, 3.008, 1.448], [8.442, 1.371, 10.277], [5.618, 1.853, 9.156], [3.371, 3.047, 3.103], [10.212, 0.531, 2.359], [3.574, 5.118, 7.199], [1.684, 3.168, 5.931], [4.566, 4.376, 9.474], [5.858, 5.962, 7.954]], "O": [[3.37, 7.963, 4.354], [5.883, 8.575, 2.785], [7.351, 4.179, 9.756], [6.058, 10.178, 0.748], [3.492, 2.354, 0.158], [1.513, 5.629, 9.228], [3.129, 5.319, 4.336], [7.892, 6.707, 2.555], [3.845, 7.686, 6.838], [3.399, 10.3, 9.577], [9.982, 1.904, 7.423], [8.915, 9.776, 4.721], [3.64, 6.93, 9.584], [1.924, 8.304, 8.441], [1.28, 9.17, 5.372], [0.689, 4.593, 3.487], [0.712, 1.464, 9.848], [3.422, 0.363, 5.014], [4.109, 2.626, 5.851], [5.066, 0.331, 6.993], [5.925, 2.538, 4.19], [9.359, 6.608, 4.817], [9.733, 4.326, 6.313], [4.574, 0.708, 2.612], [1.989, 0.436, 7.455], [8.168, 6.017, 7.22], [10.156, 3.303, 1.639], [2.564, 5.073, 1.435], [7.785, 0.427, 7.469], [5.245, 5.517, 2.152], [2.206, 9.792, 2.948], [9.947, 6.893, 8.733], [0.086, 8.188, 3.025], [1.454, 6.499, 6.392], [5.517, 8.841, 8.778], [3.922, 8.702, 1.107], [6.321, 6.616, 0.339]], "Si": [[10.33, 2.819, 6.161], [2.626, 9.364, 4.428], [0.814, 9.478, 2.185], [9.195, 0.798, 3.733], [4.991, 9.582, 1.913], [6.736, 6.594, 6.495], [3.046, 3.532, 6.855], [6.978, 2.661, 2.884]]}}, "notes_on_the_results": {"known_limit": "Over the 6 cells of amorphous Al₇₀Si₁₉B₁₁ oxynitride with 36% N, 3 of the 29 B atoms have only two neighbours. The learned potential's fast quench often leaves such atoms, so boron's coordination here, and the properties that depend on it, needn't be a real glass's."}, "run_times": ["melt and quench on the learned potential PET-MAD-S 1.6 (with VASP's single points, to correct its pressure), 6 runs (99 to 101 atoms): 7,974 to 8,262 s each on 4 vCPUs (AMD EPYC).", "r²SCAN+rVV10 relaxation in VASP, 6 runs (99 to 101 atoms): 213 to 530 s each on 16 vCPUs (AMD EPYC, Intel Xeon).", "r²SCAN response to a field in VASP, 4 runs (99 to 101 atoms): 694 to 1,740 s each on 16 vCPUs (AMD EPYC, Intel Xeon).", "r²SCAN+rVV10 force constants in VASP, 4 runs (99 to 101 atoms): 460 to 544 s each on 16 vCPUs (AMD EPYC).", "r²SCAN+rVV10 elastic constants in VASP, 6 runs (99 to 101 atoms): 556 to 1,551 s each on 16 vCPUs (AMD EPYC).", "HSE06 levels in VASP, 4 runs (99 to 101 atoms): 102 to 287 s each on 16 vCPUs (AMD EPYC).", "r²SCAN optical spectrum in VASP, 4 runs (99 to 101 atoms): 373 to 823 s each on 16 vCPUs (AMD EPYC)."]}